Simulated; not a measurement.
{"formula": "AgCrS2", "space_group": "R3m", "property": "thermal expansion", "method": {"name": "harmonic phonons by finite displacements in r²SCAN", "program": "Our DFT code for the forces and phonopy 4.13 for the interpolation, with our own scripts for the force constants and sums", "known_error": "In our tests of r²SCAN, 11 of 136 crystals with a measured structure had an imaginary mode, and in 7 crystals whose lowest mode was at 20i to 73i cm⁻¹, VASP's lay within 9 cm⁻¹ of it."}, "notes": ["Wavevectors q are in the reciprocal axes of the conventional cell.", "The remaining notes are on the crystal's structure and ground state.", "A real form can lie above another if it is made at high pressure or temperature. DFT can also misrank two forms, as r²SCAN puts rutile above anatase, and hcp Co above bcc.", "r²SCAN can choose the wrong magnetic order, or give one to a crystal that really has none."], "caution": "The crystal's structure or ground state is in some doubt; see the notes after the results.", "values": {"mean_linear_expansion_at_300_K_1e-6_per_K": null}, "structure": {"cell": {"a": 3.529, "c": 20.387}, "sites": [["Ag", "3a", 0, 0, 0], ["Cr", "3a", 0, 0, 0.1537], ["S", "3a", 0, 0, 0.4206], ["S", "3a", 0, 0, 0.8816]], "relaxed_in": "r²SCAN", "starting_structure": "a measured one from the Crystallography Open Database"}, "ground_state": {"method": "r²SCAN", "program": "our DFT code", "energy_above_hull_meV_per_atom": 13, "magnetic_order": "antiferromagnetic"}, "notes_on_the_results": {"notes": ["No expansion was calculated, since the quasi-harmonic approximation needs every phonon to be real.", "There are imaginary modes at 2 of the 8 wavevectors that were calculated. The lowest calculated mode is 13i cm⁻¹ at q = (1/4, 1/4, 3/2). It has 99% of its kinetic energy on Ag, and moves the atoms mostly perpendicular to c. Ag moves furthest. So the crystal would probably distort at 0 K, unless zero-point motion prevents it. Heat can make such a structure stable, which harmonic phonons can't show.", "The remaining notes are on the crystal's structure and ground state.", "The crystal lies 13 meV per atom above another structure of this formula, one built by analogy with a form of AuCrS₂, in space group R-3m.", "Without a U, the gap in r²SCAN of a compound with moments on an open d shell can be several times too narrow."]}, "run_times": {"this_property": ["Our DFT code, r²SCAN single point (8 atoms, 256 k-points, spin-polarised): 18 s on 4 vCPUs (AMD EPYC).", "Our DFT code, r²SCAN single point, 56 runs (spin-polarised): from 8 s (8 atoms, 256 k-points) to 1.7 min (32 atoms, 64 k-points) on 16 vCPUs (AMD EPYC), summing to 45 min.", "Our DFT code, PBEsol+U single point, 2 runs (8 atoms, spin-polarised): 6 s (100 k-points) and 8 s (289 k-points) on 4 vCPUs (AMD EPYC).", "Our DFT code, PBEsol+U relaxation (8 atoms, 100 k-points, spin-polarised, 5 steps): 12 s on 4 vCPUs (AMD EPYC).", "Our DFT code, PBEsol+U single point with band energies, 2 runs (8 atoms, 289 k-points, spin-polarised): 15 s (bands at 25 k-points) and 28 s (bands at 112 k-points) on 4 vCPUs (AMD EPYC).", "Our DFT code, PBEsol+U DFPT permittivity and Born charges with their ground state (8 atoms, 196 k-points, 448-point k-mesh for the field's response in a reduced basis, 1,920-point k-mesh for the sum of the electric susceptibility, spin-polarised): 4.2 min on 16 vCPUs (AMD EPYC).", "phonopy, phonon spectrum and thermal properties from given force constants (4 atoms): 2 s on 4 vCPUs (Intel Xeon).", "phonopy, phonon density of states from given force constants (4 atoms): 2 s on 4 vCPUs (Intel Xeon).", "Together these used 13 vCPU-hours."]}}